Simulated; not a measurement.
{"property": "XPS core-level shifts at a defect", "host": "bulk 2H-MoS₂", "formula": "MoS2", "space_group": "P6_3/mmc", "defect": "Se on a site of S next to a vacancy of S", "symbol": "Se_S–v_S(0)", "charge": 0, "series": ["Core-level shifts of Se in bulk 2H-MoS₂", "Core-level shifts of the host's atoms around a guest on a site of S next to a vacancy of S in bulk 2H-MoS₂"], "method": "Every value is calculated by DFT, and not measured, in the plane-wave PAW program VASP 6.6.1. The cell has 120 sites, on the measured lattice (Physical Review B 65, 0921051, 2002), with one mean-value k-point, a cutoff of 320 eV and the PAW files Mo_sv, S_GW and Se_GW. The start is the lowest state of this charge in an earlier search of many sites, shapes and spins, in r²SCAN and HSE06. Its relaxation is in the meta-GGA r²SCAN, as a closed shell. That state's bonds, charges and core levels are used to choose at most three atoms, within 5.5 Å of the defect. On that structure, r²SCAN, the screened hybrid HSE06 and the GGA PBEsol give each one's binding energy as the difference of two total energies (ΔSCF), without and with a whole core hole. Its electron leaves the cell, the valence electrons relax, and the atoms and the other core electrons are held. The hole has no spin, and there is no spin–orbit coupling. Such an energy holds a constant of the PAW file, so only its shift is given, from a reference in the same supercell. Our own code aligns each cell with the perfect one by its far atoms' core levels, and takes out the potential of a charged defect's images, as Kumagai and Oba's point charges (Phys. Rev. B 89, 195205) in the crystal's calculated static permittivity. Bader charges are from critic2, with the smooth valence density summed in the whole density's basins, so they can differ from all-electron ones. The warm-ups start from neutral atoms' density, which in a charged cell draws a harmless warning from VASP's mixer (BRMIX).", "definitions": "A positive shift is to a higher binding energy. It's that between two peaks of one sample, with one Fermi level, in the limit of few defects. A defect that moves the Fermi level also moves all the peaks together, which isn't counted. A charged defect's own potential is counted, with no screening by free carriers or by a nearby defect of the other sign. The initial-state part is from the Kohn–Sham core level in the ground state, and the screening part is the rest, which is negative where the electrons screen the hole better than at the reference. The final state is the one that an SCF with a closed shell reached, and there are no satellites, widths or intensities. Few atoms lie beside a dilute defect, so a shift doesn't show that its peak could be seen. A small v is a vacancy.", "lab_check": "This method missed its lab check, whose mark was a mean miss of 25%. On 36 shifts of a host's atom with one or two known bonds changed, r²SCAN's mean miss was 0.63 eV, or 56% of the measured shifts' mean size (59% in HSE06 and 52% in PBEsol). Of the 34 that were measured at 0.3 eV or more, it gave 33 the right sign and 1 almost no shift, but it gave the smaller shift of Si–H in silicon the wrong sign. All are lines of O, C, Si, Ge or As, so no metal's line was checked, and none was measured at a lone defect in a bulk crystal. They are of the same bond at a surface, at an interface or in a film, where its strain, screening and charge differ. Our shift was too large in 13 of the 14 where our defect was charged (mostly O–H), and too small in 15 of the 22 where it was neutral. On 6 shifts between two forms of a guest, mostly in heavily doped or implanted samples, r²SCAN's mean miss was 2.55 eV (89%), with every sign right. Most of that miss is from two shifts in SiO₂ between forms of opposite charge, which it made about 2.5 times too large.", "known_error": "In our tests in r²SCAN, a cell about twice as large moved 35 shifts at 16 charged defects by a mean 0.02 eV (1.5% of their mean size) and at most 0.08, and 12 shifts at 6 neutral ones by a mean 0.04 eV (6%) and at most 0.15, at a deep defect in silicon. A cutoff of 600 eV with harder PAW files for the light elements moved 20 shifts by a mean 0.01 eV (0.7%). Like atoms' core levels in the perfect cells differ by up to 0.04 eV, and mostly by under 0.01, so a shift of under 0.1 eV means little. Searching 61 defects again, with three times the random moves, found a lower state at 7 of their 183 stable charges (4%).", "notes": ["In our test on one pair of gas molecules, the frozen core of this PAW file for Mo made the Mo 3d shift 7% larger than all-electron ΔSCF's in PySCF.", "In our tests on a few gas molecules, the frozen core of this PAW file for S made S 2p shifts about 6% larger than all-electron ΔSCF's in PySCF."], "lines": [{"line": "Se 3d", "atom": "Se1", "which": "the defect's own Se", "neighbours_in_r²SCAN": "3 Mo at 2.51 to 2.55 Å and 3 S at 3.10 to 3.21 Å", "Bader_charge_in_r²SCAN_e": -0.43, "against": "the line of Se_S(0) in the same crystal", "shift_eV": {"r²SCAN": -0.02, "HSE06": -0.02, "PBEsol": -0.03}, "agreement_between_methods": "The three methods agree that it's within 0.1 eV of zero. They span 0.01 eV.", "parts_in_r²SCAN_eV": {"initial_state": -0.01, "screening": -0.01}, "alignment_and_images_included_in_r²SCAN_eV": -0.09, "reference_sites_in_r²SCAN": [{"neighbours": "3 Mo at 2.52 Å and 7 S at 3.19 to 3.23 Å", "Bader_charge_e": -0.41}]}, {"line": "Mo 3d", "atom": "Mo2", "which": "the Mo whose bonds the defect changes most, or one of several such, which is on or near a site of its own, 2.4 Å from the nearest part of the defect", "neighbours_in_r²SCAN": "4 S at 2.36 to 2.39 Å and 1 Se at 2.51 Å", "Bader_charge_in_r²SCAN_e": 1.02, "against": "the line of Mo in the perfect crystal", "shift_eV": {"r²SCAN": -0.21, "HSE06": -0.19, "PBEsol": -0.21}, "agreement_between_methods": "The three methods agree on the sign. They span 0.02 eV, or 10% of their mean size.", "parts_in_r²SCAN_eV": {"initial_state": -0.1, "screening": -0.11}, "alignment_and_images_included_in_r²SCAN_eV": -0.08, "reference_sites_in_r²SCAN": [{"neighbours": "6 S at 2.40 Å", "Bader_charge_e": 1.24}]}, {"line": "S 2p", "atom": "S12", "which": "of the S at and around the defect, the one with the largest initial-state shift, which is on or near a site of its own, 3.2 Å from the nearest part of the defect", "neighbours_in_r²SCAN": "3 Mo at 2.36 to 2.37 Å", "Bader_charge_in_r²SCAN_e": -0.65, "against": "the line of S in the perfect crystal", "shift_eV": {"r²SCAN": -0.07, "HSE06": -0.06, "PBEsol": -0.08}, "agreement_between_methods": "The three methods agree that it's within 0.1 eV of zero. They span 0.02 eV.", "parts_in_r²SCAN_eV": {"initial_state": -0.12, "screening": 0.05}, "alignment_and_images_included_in_r²SCAN_eV": -0.08, "reference_sites_in_r²SCAN": [{"neighbours": "3 Mo at 2.40 Å", "Bader_charge_e": -0.62}]}], "structure_in_r²SCAN": {"shape": "One Se lies on a 3-fold site of S, with 3 Mo at 2.51 to 2.55 Å and 3 S at 3.10 to 3.21 Å. A 3-fold site of S is empty, 3.08 Å from the Se.", "largest_force_eV_per_Å": 0.03, "triplet_above_the_closed_shell_at_this_structure_and_k_point_eV": 0.74, "nearest_and_most_shifted_atoms": {"columns": "atom, x, y and z (Å from the defect's middle), Bader charge (e), and initial-state shift (eV; Mo 3d, S 2p and Se 3d) from its own site in the perfect crystal, or for one of the defect's own atoms from its reference", "rows": ["Se1 0.773 1.331 0.072 -0.43 -0.01", "Mo2 -0.790 0.426 -1.667 +1.02 -0.10", "Mo3 -2.310 -2.219 -1.672 +1.08 -0.04", "Mo4 0.771 -2.219 -1.669 +1.10 -0.03", "Mo5 2.389 0.469 -1.638 +1.19 -0.04", "Mo6 0.803 3.247 -1.610 +1.19 -0.09", "S7 -2.313 -4.006 -0.086 -0.64 +0.01", "S8 0.773 -4.008 -0.085 -0.64 +0.01", "S9 -3.866 -1.326 -0.090 -0.64 +0.00", "S10 -2.337 1.343 -0.090 -0.65 +0.01", "S11 2.342 -1.344 -0.087 -0.65 +0.01", "S12 -0.769 -1.339 -3.234 -0.65 -0.12", "S13 3.979 1.395 -0.082 -0.63 +0.00", "S14 -0.777 4.165 -0.060 -0.63 +0.00", "S15 0.787 1.405 -3.163 -0.62 +0.05", "S16 2.396 4.158 -0.063 -0.63 -0.01", "S17 0.825 -4.051 -3.195 -0.61 +0.07", "S18 -2.366 -4.053 -3.197 -0.61 +0.07", "S19 -3.926 -1.358 -3.201 -0.61 +0.07", "S20 2.388 -1.360 -3.196 -0.61 +0.07"]}, "references": {"Se_S(0)": "One Se lies on a 3-fold site of S, with 3 Mo at 2.52 Å and 7 S at 3.19 to 3.23 Å."}, "primitive_cell_Å": ["3.1690 0.0000 0.0000", "-1.5845 2.7444 0.0000", "0.0000 0.0000 12.3240"], "supercell_matrix": [[4, 0, 0], [0, -1, -1], [3, 5, 0]], "nearest_image_Å": 12.7}, "run_times": ["r²SCAN relaxation in VASP, with core levels and a triplet's single point, 2 runs (119 to 120 atoms): 391 to 827 s each on 16 vCPUs (AMD EPYC).", "r²SCAN relaxation of the perfect cell in VASP, with core levels (120 atoms): 196 s on 16 vCPUs (AMD EPYC).", "r²SCAN single point in VASP, and its Bader charges in critic2, 3 runs (119 to 120 atoms): 137 to 260 s each on 16 vCPUs (AMD EPYC, Intel Xeon).", "r²SCAN single points without a core hole and with each, in VASP, from a semilocal warm-up, 4 runs (119 to 120 atoms): 333 to 854 s each on 16 vCPUs (AMD EPYC, Intel Xeon).", "HSE06 single point without a core hole, in VASP, from a semilocal warm-up, 3 runs (119 to 120 atoms): 952 to 1,398 s each on 16 vCPUs (AMD EPYC).", "HSE06 single point with a core hole, in VASP, from a semilocal warm-up, 6 runs (119 to 120 atoms): 687 to 1,193 s each on 16 vCPUs (AMD EPYC, Intel Xeon).", "PBEsol single points without a core hole and with each, in VASP, from a semilocal warm-up, 4 runs (119 to 120 atoms): 154 to 399 s each on 16 vCPUs (AMD EPYC, Intel Xeon).", "PBEsol single point without a core hole, in VASP, from a semilocal warm-up (120 atoms): 152 s on 16 vCPUs (AMD EPYC)."]}